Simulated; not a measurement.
{"material": "P4₂/mnm TaO₂(100) on P6₃/mmc Pm(0001)", "family": "joints between two conductors", "design": {"substrate": "Pm", "film": "TaO2", "fit": 1}, "method": "One abrupt interface between two stoichiometric slabs in vacuum, at 0 K, with the film strained to the substrate. Indices are on the axes of each space group's standard setting. Each crystal was relaxed beforehand in r²SCAN+rVV10 in VASP. The learned potential PET-MAD ranked its faces and endings, and with D3 chose the arrangement, and but for magnetic metals and some other magnets set the film's thinning and inner displacements and each slab's far face, which DFT holds as they are. r²SCAN+rVV10 in our DFT code (PAW, 480 eV, dipole correction) relaxed up to 6 Å on each side of the interface, and the same atoms of each slab alone, for up to three pairs of endings. The values are those of the pair with the highest work of separation less the cost of its two cuts, which is the potential's less what the bare slabs gain in DFT.", "check_against_measurements": {"summary": "The works were compared with published values for 30 pairs. The 6 pairs of solid elements, whose values rest on estimated surface energies, were 0.27 J/m² off (root mean square), but the 24 of a metal on a carbide, nitride or boride, mostly measured as liquid drops and then raised by 28% (the median by which the solid metals' calculated surface energies exceed their liquids' measured surface tensions), were 1.3 J/m² too high on average, and their differences hardly beat predicting none (1.15 against 1.26 J/m²). The work functions of 41 faces, nearly all of elements, were 0.31 eV off, and 0.11 eV too low on average. Works between other compounds, and the distance, are unchecked. About a fifth of the library was added after this comparison: most of its magnets, ordered alloys and semimetals, every crystal of over 24 atoms, and those with Pr, Nd or a noble gas.", "properties": {"work of separation": {"bar": "missed, with an error in a change of 1.18 J/m², against a bar of 0.45 and 1.44 for predicting no change", "least_change_taken_as_resolved": "1.45 J/m²"}, "contact potential": {"bar": "missed, with an error in a change of 0.41 eV, against a bar of 0.30 and 0.82 for predicting no change", "least_change_taken_as_resolved": "0.45 eV"}}}, "warnings": ["The 4f electrons of Pm are held in the core, as for a trivalent atom, by pslibrary's PAW files with an added f projector that was set by agreement with VASP.", "Nothing tests how far the two crystals would react in time, or whether this interface could be grown. Other faces, endings or oxygen contents can give very different values."], "caution": "Some of these results are doubtful; see the notes after them.", "substrate": {"formula": "Pm", "space_group": "P6_3/mmc", "lattice_lengths_A": [3.66, 3.66, 11.747], "face": "(0001)", "cells_in_the_ending": 1, "outer_planes_before_relaxing": "Pm, Pm at 2.9 Å", "bare_work_function_eV": 3.36}, "film": {"formula": "TaO2", "space_group": "P4_2/mnm", "lattice_lengths_A": [4.948, 4.948, 2.853], "face": "(100)", "cells_in_the_ending": 1, "outer_planes_before_relaxing": "O, Ta at 1.1 Å, O at 2.1 Å, O at 2.5 Å", "on_the_relaxed_bare_face": "each element's outermost atom lies at a depth of 0.0 Å for O and 1.0 Å for Ta", "note": "The lattice lengths are the unstrained crystal's, and the bare levels the strained film's.", "bare_work_function_eV": 4.45}, "fit": "6 cells of TaO₂(100) on 7 of Pm(0001), with [013] along [5-4-10], in 81.2 Å² and 118 atoms; the film is strained by −2.0% and −2.1% in the plane and +2.6% along its normal", "values": {"work_of_separation_J_per_m2": 2.36, "shortest_distance_across_A": 2.27, "contact_potential_eV": 1.09}, "standard_errors": {}, "definitions": {"work_of_separation_J_per_m2": "The energy to part the interface into two relaxed slabs, with the film still strained.", "shortest_distance_across_A": "The shortest distance between an atom of the substrate and one of the film.", "contact_potential_eV": "The film's work function less the substrate's, on the bare faces that join."}, "search": ["the learned potential PET-MAD, with D3's dispersion, relaxed 32 placings, and has a work of separation of 2.03 J/m² for this one", "Pm ends, before relaxing and in one cell of its face, in Pm, Pm at 2.9 Å", "TaO₂ ends, before relaxing and in one cell of its face, in O, Ta at 1.1 Å, O at 2.1 Å, O at 2.5 Å", "the potential has no spin, and was given La in place of Pm"], "other_endings": [], "bonding": "shortest distance across 2.27 Å (O–Pm, the film's atom first); contacts within 1.17 times their covalent radii and 0.7 Å of both atoms' shortest: O–Pm 20.9 per nm² at 2.27–2.90 Å, Ta–Pm 1.2 per nm² at 3.03 Å", "structure": {"cell_A": [[-1.83, 9.51, 0.0], [-7.321, -6.34, 0.0], [0.0, 0.0, 36.0]], "symbols": "Pm Pm Pm Pm Pm Pm Pm Pm Pm Pm Pm Pm Pm Pm Pm Pm Pm Pm Pm Pm Pm Pm Pm Pm Pm Pm Pm Pm O Ta O O Ta O O Ta O O Ta O O Ta O O Ta O O Ta O O Ta O O Ta O O Ta O O Ta O O Ta O O Ta O O Ta O O Ta O O Ta O O Ta O O Ta O O Ta O O Ta O O Ta O O Ta O O Ta O O Ta O O Ta O O Ta O O Ta O O Ta O O Ta O O Ta O", "substrate_atoms": 28, "positions_from_the_learned_potential_A": [[-5.48, -1.06, 6.55], [-5.47, -3.18, 9.41], [-3.82, -2.59, 12.55], [-5.8, -3.13, 14.98], [-7.31, 2.11, 6.55], [-7.3, -0.01, 9.41], [-5.57, 0.79, 12.3], [-8.0, -0.14, 14.77], [-3.65, 2.11, 6.55], [-3.64, -0.01, 9.41], [-1.88, 1.21, 12.76], [-3.76, -0.24, 15.23], [-5.48, 5.28, 6.55], [-5.47, 3.16, 9.41], [-3.6, 4.18, 12.7], [-5.4, 3.19, 15.11], [-7.31, -4.23, 6.55], [-9.13, 3.16, 9.41], [-7.66, 3.74, 12.53], [-8.78, 3.25, 16.08], [-1.82, 5.28, 6.55], [-1.81, 3.16, 9.41], [-7.68, -2.34, 12.33], [-1.87, 3.06, 16.39], [-1.82, -1.06, 6.55], [-3.64, 6.33, 9.41], [-2.49, 7.47, 12.43], [-4.06, 6.04, 16.25], [-3.49, 2.01, 29.45], [-4.75, 2.77, 28.19], [-1.17, 4.01, 27.53], [-3.8, 3.59, 26.77], [-1.96, 3.33, 25.77], [-1.98, 5.17, 24.82], [-2.92, 2.5, 24.28], [-4.7, 2.82, 23.26], [-0.99, 4.18, 22.23], [-3.71, 3.65, 21.68], [-1.92, 3.29, 20.68], [-2.02, 5.13, 19.74], [-2.86, 2.51, 19.0], [-4.78, 3.01, 18.16], [-7.22, -1.4, 16.64], [-7.15, -1.16, 29.45], [-8.41, -0.4, 28.19], [-4.83, 0.84, 27.53], [-7.46, 0.42, 26.77], [-5.63, 0.16, 25.77], [-5.64, 2.0, 24.82], [-6.58, -0.67, 24.28], [-8.36, -0.35, 23.26], [-4.64, 1.01, 22.26], [-7.38, 0.48, 21.76], [-5.65, 0.25, 20.72], [-5.6, 2.03, 19.73], [-6.52, -0.62, 19.13], [-8.4, -0.42, 18.19], [-4.06, 1.52, 16.91], [-1.66, -0.11, 29.45], [-2.92, 0.65, 28.19], [-6.66, -4.44, 27.53], [-1.97, 1.48, 26.77], [-7.46, -5.12, 25.77], [-7.47, -3.28, 24.82], [-1.09, 0.39, 24.28], [-2.87, 0.7, 23.26], [-6.48, -4.28, 22.31], [-1.92, 1.56, 21.77], [-7.46, -5.04, 20.75], [-7.43, -3.3, 19.71], [-1.15, 0.36, 19.38], [-2.77, 0.55, 18.24], [-6.81, -4.14, 17.14], [-5.32, -3.28, 29.45], [-6.58, -2.52, 28.19], [-3.0, -1.27, 27.53], [-5.63, -1.69, 26.77], [-3.8, -1.95, 25.77], [-3.81, -0.11, 24.82], [-4.75, -2.78, 24.28], [-6.53, -2.47, 23.26], [-2.83, -1.11, 22.3], [-5.55, -1.59, 21.74], [-3.77, -2.0, 20.75], [-3.87, -0.18, 19.74], [-4.77, -2.82, 19.27], [-6.46, -2.42, 18.21], [-2.81, -1.24, 17.21], [-1.66, 7.29, 29.45], [-2.92, 8.05, 28.19], [-6.66, 2.96, 27.53], [-1.97, 8.88, 26.77], [-7.46, 2.28, 25.77], [-7.47, 4.11, 24.82], [-8.41, 1.45, 24.28], [-2.87, 8.1, 23.26], [-6.47, 3.12, 22.27], [-1.84, 8.96, 21.76], [-7.39, 2.25, 20.71], [-7.57, 4.04, 19.71], [-8.38, 1.37, 19.24], [-2.84, 8.06, 18.31], [-6.63, 2.95, 17.24], [-5.32, 4.12, 29.45], [-6.58, 4.88, 28.19], [-3.0, 6.13, 27.53], [-5.63, 5.71, 26.77], [-3.8, 5.45, 25.77], [-3.81, 7.28, 24.82], [-4.75, 4.62, 24.28], [-6.53, 4.93, 23.26], [-2.83, 6.29, 22.28], [-5.56, 5.74, 21.77], [-3.81, 5.49, 20.73], [-3.82, 7.32, 19.84], [-4.8, 4.76, 19.16], [-6.63, 4.91, 18.1], [-1.69, 7.25, 16.73]], "relaxed_positions_A": [[-5.48, -1.06, 6.55], [-5.47, -3.18, 9.41], [-3.58, -2.32, 12.31], [-5.73, -3.01, 15.07], [-7.31, 2.11, 6.55], [-7.3, -0.01, 9.41], [-5.41, 0.94, 12.26], [-7.8, -0.08, 14.86], [-3.65, 2.11, 6.55], [-3.64, -0.01, 9.41], [-1.68, 1.14, 12.57], [-3.54, -0.12, 15.2], [-5.48, 5.28, 6.55], [-5.47, 3.16, 9.41], [-3.35, 4.24, 12.51], [-5.36, 3.05, 15.1], [-7.31, -4.23, 6.55], [-9.13, 3.16, 9.41], [-7.31, 4.07, 12.36], [-8.73, 3.28, 15.9], [-1.82, 5.28, 6.55], [-1.81, 3.16, 9.41], [-7.23, -2.24, 12.16], [-1.83, 3.03, 16.26], [-1.82, -1.06, 6.55], [-3.64, 6.33, 9.41], [-2.0, 7.49, 12.21], [-4.04, 6.09, 15.95], [-3.61, 1.92, 29.34], [-4.87, 2.68, 28.08], [-1.3, 3.92, 27.42], [-3.92, 3.5, 26.66], [-2.09, 3.24, 25.67], [-2.1, 5.08, 24.72], [-3.04, 2.41, 24.18], [-4.82, 2.73, 23.15], [-1.09, 4.1, 22.09], [-3.81, 3.54, 21.6], [-2.03, 3.2, 20.6], [-2.2, 5.0, 19.6], [-2.93, 2.44, 18.88], [-4.86, 2.94, 18.09], [-7.23, -1.47, 16.56], [-7.27, -1.25, 29.34], [-8.53, -0.49, 28.08], [-4.96, 0.75, 27.42], [-7.58, 0.33, 26.66], [-5.75, 0.07, 25.67], [-5.76, 1.91, 24.72], [-6.7, -0.76, 24.18], [-8.48, -0.44, 23.15], [-4.76, 0.92, 22.11], [-7.53, 0.37, 21.64], [-5.8, 0.15, 20.61], [-5.77, 1.92, 19.52], [-6.74, -0.74, 19.06], [-8.58, -0.54, 18.06], [-4.01, 1.6, 16.74], [-1.78, -0.2, 29.34], [-3.04, 0.56, 28.08], [-6.79, -4.53, 27.42], [-2.09, 1.39, 26.66], [-7.58, -5.21, 25.67], [-7.59, -3.37, 24.72], [-1.21, 0.3, 24.18], [-2.99, 0.61, 23.15], [-6.64, -4.39, 22.22], [-2.09, 1.49, 21.66], [-7.56, -5.18, 20.66], [-7.56, -3.46, 19.61], [-1.35, 0.24, 19.32], [-2.95, 0.49, 18.2], [-6.88, -4.19, 16.98], [-5.44, -3.37, 29.34], [-6.7, -2.61, 28.08], [-3.13, -1.36, 27.42], [-5.75, -1.78, 26.66], [-3.92, -2.04, 25.67], [-3.93, -0.2, 24.72], [-4.87, -2.87, 24.18], [-6.65, -2.56, 23.15], [-2.97, -1.21, 22.2], [-5.7, -1.67, 21.64], [-3.89, -2.09, 20.66], [-4.07, -0.34, 19.53], [-4.91, -2.96, 19.23], [-6.57, -2.54, 18.15], [-2.85, -1.38, 17.07], [-1.78, 7.2, 29.34], [-3.04, 7.96, 28.08], [-6.79, 2.87, 27.42], [-2.09, 8.79, 26.66], [-7.58, 2.19, 25.67], [-7.59, 4.02, 24.72], [-8.53, 1.36, 24.18], [-2.99, 8.01, 23.15], [-6.58, 3.03, 22.13], [-1.97, 8.82, 21.66], [-7.53, 2.16, 20.59], [-7.73, 3.93, 19.53], [-8.52, 1.25, 19.11], [-2.96, 8.0, 18.16], [-6.7, 2.9, 17.1], [-5.44, 4.03, 29.34], [-6.7, 4.79, 28.08], [-3.13, 6.04, 27.42], [-5.75, 5.62, 26.66], [-3.92, 5.36, 25.67], [-3.93, 7.19, 24.72], [-4.87, 4.53, 24.18], [-6.65, 4.84, 23.15], [-2.96, 6.19, 22.19], [-5.66, 5.63, 21.68], [-3.92, 5.41, 20.64], [-3.94, 7.22, 19.72], [-4.96, 4.62, 19.11], [-6.71, 4.86, 17.99], [-1.79, 7.28, 16.6]], "largest_force_eV_per_A": 0.069}, "notes_on_the_results": {"warnings": ["The joined cell has rearranged, moving an atom of O in TaO₂ by 1.6 Å, and another search could end elsewhere.", "In the joined cell, through much of the slab of Pm, some distances between neighbours have changed by about 0.3 Å beyond any strain, so it may no longer have the structure that is named."]}, "run_times": ["structure search with the learned potential PET-MAD and D3 (118 atoms): 200 s on 16 vCPUs (Intel Xeon).", "r²SCAN+rVV10 relaxation of a slab in our DFT code, 3 runs (90 to 118 atoms): 314 to 799 s each on 16 vCPUs (Intel Xeon).", "r²SCAN+rVV10 single point of a slab in our DFT code, 3 runs (28 to 118 atoms): 14 to 199 s each on 16 vCPUs (AMD EPYC, Intel Xeon).", "r²SCAN+rVV10 relaxation of a slab in our DFT code (28 atoms): 94 s on 16 vCPUs (Intel Xeon)."]}